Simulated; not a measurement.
{"film": "amorphous In–Zn oxide (In:Zn = 5:1)", "defect": "one N in place of an O", "series": "N atoms in place of O in amorphous In–Zn oxide (In:Zn = 5:1), from site to site", "method": "Plane-wave PAW DFT in our DFT code, at the one k-point (¼, ¼, ¼) and at the film's own fixed lattice. r²SCAN found the structures, with the middle of a smooth cutoff at 330 eV in the searches and then at 540 eV. HSE06, DD-PBE0 and HISS are single points at those structures, at 510 eV. DD-PBE0 has 1/ε∞ = 0.244 of exact exchange, by the film's calculated ε∞, and HISS is a double range-separated hybrid. An even number of electrons was relaxed without spin, and then tested for a lower magnetic state in r²SCAN, but not in the hybrids. \"HSE06, relaxed\" is no single point, but has each structure converged again in HSE06. At each charge DFT relaxed starting structures about the site. Where a first round of those gave a form of the wanted sort, with an even number of electrons, a learned potential proposed more. The lowest form of that sort was taken, which needn't be the lowest in the cell. Where hops were searched, it then settled, step by step, into any lower minimum that it reaches with its charge kept, either over less than 0.2 eV or, if that minimum is no hop away, by a way no higher than its lowest hop. The film wasn't annealed about it. At −1 it's the ion N³⁻ at the chosen O's site, or within 2.5 Å of it. At 0 that N has one hole, and at +1 it's bonded to a neighbouring O, wherever the two then lie. A lone N with two holes, or one that is bonded to several O, wasn't searched. A single hole counts as trapped if two atoms have at least 0.45 of its spin in r²SCAN, by Hirshfeld's moments. r²SCAN tends to spread a hole, and to distort the film too little about it. It may find none where a hybrid would, and the hybrids' single points may bind one too weakly. That, or a missed form, would make the correlation energy U too low. A formation energy has the Fermi level at the same method's conduction edge, counts N from ½N₂ and O from ½O₂ at rest, and has Kumagai and Oba's correction for a charge's images. A level (q/q′) is the Fermi level at which those charges' lowest forms tie. Unless they say otherwise, levels are counted from the same method's conduction edge in the perfect cell, with its atoms at rest, so a positive one is in the band. The valence edge is that cell's highest filled level, and a level under it means that the holes would rather be in the band. Two charges' forms may lie at different places, and what is calculated from both then includes the energy of that move. The edges are from a 2×2×2 mesh through Γ. Electrons that spread over more than a quarter of the atoms are the band's, and give no value. Atoms' charges and spins, lengths and harmonic wavenumbers are r²SCAN's, the last with all but the defect's own atoms held. A free energy adds the ideal gases, those atoms' modes and an O₂'s spin states, less the chosen O's three modes for each O of the film that those atoms include or replace, and no other change in the film's vibrations or edges. To see whether the glass itself had relaxed, each of r²SCAN's forms was undone and relaxed, which can miss a gain. A form one hop away wasn't, and may include one. It's the end of a hop that was recorded, and others may end lower. In, Ga and Zn count as bonded to O, F or N within 2.65, 2.35 and 2.5 Å, and to Cl within 0.35 more. Two anions are bonded within 2.1 Å, or 2.3 with Cl. A metal's count of O leaves out an added O₂. Its bond to O is broken or made if it passes that length by 0.15 Å on both sides. Coordinates are in Å from the middle of the defect's anions, or from the O that has most of a lone hole, as are a form's distances to the chosen site and to other forms. The film's change leaves out any atom that is added or taken out, with its bonds.", "film's_making": "The film is modelled by 7 cubic, periodic and stoichiometric cells of 174 atoms, with no surface and no hydrogen of their own. A learned potential cooled each from a melt, at 30 K/ps from 1,900 to 700 K, at no pressure. Most compositions were cooled more slowly, but those like this one then tend to crystallise. 1 more of this film's cells was dropped for beginning to crystallise. r²SCAN relaxed the cells to zero pressure, though a cube keeps a shear stress of about 1 GPa, and aged them: it put a vacancy (neutral, and +2) or a proton at each O, or a hydride beside each metal atom, relaxed, undid that and relaxed again, and kept any form that was over 0.04 eV lower with no O–O or metal–metal bond. A wider search can still find lower ones. A sputtered or ALD film isn't made so, and its structure may differ.", "known_errors": "At 30 sites of ten such defects in three compositions, r²SCAN's search was repeated with up to twice the starts and other random shakes. Of their 55 forms, 51 kept their energy within 0.05 eV. The other four differed by 0.3 to 0.5 eV (20 to 35% of r²SCAN's mean gap), two each way, so a search can miss a lower form. In cells four times as large, relaxed again in r²SCAN at the lower cutoff and with no new search, 55 formation energies moved by 0.13 eV, and 39 levels by 0.12 (root mean squares; both about 9% of that gap). Those of charged added O, of two holes and of two trapped electrons moved by up to 0.5. At the same structures, 16 r²SCAN levels differed in VASP by 0.04 eV, and 47 formation energies by 0.08 (root mean squares; 3 and 6% of that gap). From each method's conduction edge, 27 two-electron levels of added O, and of N, F or Cl in an O's place, lay on average 0.60 eV higher in r²SCAN than in the RPA with G₀W₀'s edge, and 0.42 higher in HSE06 (20 and 14% of G₀W₀'s gap). DD-PBE0's and HISS's differed from the RPA's by 2 and 4% of it (root mean squares).", "lab_check": "No energy or level of this defect in an amorphous film was compared with a measurement, so those and their trends with composition are unchecked. In crystals, the enthalpies of making Zn₃N₂, GaN and InN from their metals' oxides and N₂, with O₂ given off, were compared with measured ones, at 298 K and with r²SCAN's harmonic modes. HSE06's were 8% too low (0.39 eV for each N; a root mean square), which misses our bar of 0.2 eV, DD-PBE0's 8%, r²SCAN's 6% and HISS's 3%. HSE06's changes between metals were off by 22% of the measured changes, within our bar of 50%. In crystalline ZnO, the (0/−1) level's depth under the conduction edge was compared with a measured optical threshold. HSE06's was 45% too shallow (0.95 eV), which misses our bar of 0.3 eV, r²SCAN's 72%, DD-PBE0's 30% and HISS's 27%, though a threshold can overstate a level's depth. There HSE06 puts most of the neutral form's hole on N, as is observed. The level's change between oxides is unchecked. HSE06's gap of amorphous InGaZnO₄ is 21% under measured ones, and DD-PBE0's and HISS's are 8 to 9% over.", "cell": {"atoms": "In60 Zn12 O102", "side_Å": 13.31, "film's_density_g/cm³": 6.63}, "site": "cell 2, site 81 (In3), an O that was chosen at random, apart from its cell's others", "that_O_in_the_perfect_film": {"its_metals_(and_how_many_O_each_has)": "In at 2.09 Å (5 O), In at 2.10 Å (5 O), In at 2.16 Å (6 O)", "Bader_charge_e": -1.29, "electron's_potential_energy_over_the_mean_at_O_eV": -0.1, "atoms_within_3.5_Å_of_it_xyz": "O 0.00 0.00 0.00; In 1.32 -1.09 -1.20; In -0.67 -0.59 1.90; In 1.45 1.37 0.82; In -0.83 2.28 -1.10; O -0.54 2.41 1.05; O 2.86 -0.13 -0.12; O 0.97 0.55 2.73; O -2.46 -1.37 1.04; O 0.45 -0.40 -2.94; O 1.39 2.54 -1.12; O -2.33 0.96 -1.94; In -3.12 -0.70 -0.78; O 1.06 -3.11 -0.64; O -1.85 -1.89 -2.10"}, "cell's_gap_eV": {"r²SCAN": 0.89, "HSE06": 1.91, "DD-PBE0": 2.54, "HISS": 2.81, "HSE06, relaxed": 1.98}, "calculated_static_permittivity_in_the_correction": 15.4, "charges": [{"charge": "+1", "starting_structures": "33", "it_is": "N bonded to an O", "bonds": ["O–N at 1.477 Å"], "its_anions": [{"atom": "O", "its_metals_(and_how_many_O_each_has)": "In at 2.15 Å (5 O), In at 2.32 Å (5 O)", "Bader_charge_e": -0.87}, {"atom": "N", "its_metals_(and_how_many_O_each_has)": "In at 2.13 Å (4 O), In at 2.13 Å (4 O), In at 2.21 Å (5 O)", "Bader_charge_e": -0.87}], "from_the_chosen_site_Å": 0.83, "film's_change": {"furthest_move": "O by 1.64 Å", "move_over_0.5_Å": "4 O", "bonds_broken": "3 In–O", "bonds_made": "1 In–O"}, "atoms_within_3.5_Å_xyz": "O -0.58 0.28 -0.35; N 0.58 -0.28 0.35; In -0.16 2.38 -0.52; In 0.01 -0.86 2.32; In 1.95 -1.41 -0.83; In 2.12 1.09 1.16; In -2.45 -1.11 -0.39; O 0.10 2.26 1.60; O -1.90 -1.56 1.53; O 1.14 -0.74 -2.62; O -1.25 -2.14 -1.80; O 2.02 2.38 -0.69; In -0.84 -0.67 -3.31", "its_own_atoms'_wavenumbers_cm⁻¹": [849, 633, 536, 431, 331, 238], "highest_filled_Kohn–Sham_level,_where_it's_over_the_valence_edge_and_lies_at_the_defect,_from_the_conduction_edge_eV": {"r²SCAN": -0.69, "HSE06": -1.59, "DD-PBE0": -2.22, "HISS": -2.44, "HSE06, relaxed": -1.58}, "formation_energy_eV": {"r²SCAN": 4.67, "HSE06": 4.66, "DD-PBE0": 4.96, "HISS": 5.24, "HSE06, relaxed": 4.71}, "of_which_the_images'_correction_in_r²SCAN_eV": 0.1, "to_add_for_a_free_energy_eV": {"against": "1 bar of N₂ and 0.2 bar of O₂", "100 °C": -0.05}}, {"charge": "0", "starting_structures": "7, of which 1 shared their charge with a band, or had no bond to hold it", "its_anions": [{"atom": "N", "its_metals_(and_how_many_O_each_has)": "In at 2.16 Å (4 O), In at 2.18 Å (4 O), In at 2.32 Å (5 O), In at 2.33 Å (5 O)", "Bader_charge_e": -1.21, "spin": 0.65}], "atoms_with_at_least_0.1_of_the_hole's_spin": [{"atom": "N", "its_metals_(and_how_many_O_each_has)": "In at 2.16 Å (4 O), In at 2.18 Å (4 O), In at 2.32 Å (5 O), In at 2.33 Å (5 O)", "Bader_charge_e": -1.21, "spin": 0.65, "is_the_defect's_own_atom": true}], "from_the_chosen_site_Å": 0.27, "film's_change": {"furthest_move": "O by 0.15 Å"}, "atoms_within_3.5_Å_xyz": "N 0.00 0.00 0.00; In -0.53 -0.71 1.97; In 1.49 -1.18 -1.06; In -0.65 2.01 -0.97; In 1.69 1.28 0.97; O -0.28 2.28 1.21; O 0.62 -0.54 -2.84; O 3.02 -0.23 0.05; O -2.35 -1.52 1.17; O -2.27 0.80 -1.88; O 1.16 0.39 2.82; O 1.64 2.43 -0.96; In -2.99 -0.85 -0.65; O -1.68 -2.03 -1.95; O 1.24 -3.20 -0.49", "formation_energy_eV": {"r²SCAN": 4.89, "HSE06": 5.02, "DD-PBE0": 5.03, "HISS": 5.22, "HSE06, relaxed": 5.04}}, {"charge": "−1", "starting_structures": "25", "it_is": "a nitride ion", "its_anions": [{"atom": "N", "its_metals_(and_how_many_O_each_has)": "In at 2.10 Å (4 O), In at 2.11 Å (4 O), In at 2.16 Å (5 O), In at 2.27 Å (5 O)", "Bader_charge_e": -1.52}], "from_the_chosen_site_Å": 0.22, "film's_change": {"furthest_move": "O by 0.31 Å"}, "atoms_within_3.5_Å_xyz": "N 0.00 0.00 0.00; In 1.32 -1.22 -1.08; In -0.61 -0.71 1.89; In 1.55 1.19 0.92; In -0.72 1.92 -0.98; O -0.49 2.34 1.26; O 2.98 -0.33 -0.03; O 0.53 -0.59 -2.91; O 1.51 2.46 -0.99; O 1.07 0.37 2.84; O -2.47 -1.53 1.16; O -2.37 0.75 -1.94; In -3.03 -0.89 -0.70; O -1.77 -2.09 -2.02", "its_own_atoms'_wavenumbers_cm⁻¹": [631, 515, 458], "highest_filled_Kohn–Sham_level,_where_it's_over_the_valence_edge_and_lies_at_the_defect,_from_the_conduction_edge_eV": {"r²SCAN": -0.54, "HSE06": -1.36, "DD-PBE0": -1.99, "HISS": -2.13, "HSE06, relaxed": -1.49}, "formation_energy_eV": {"r²SCAN": 4.52, "HSE06": 4.33, "DD-PBE0": 4.06, "HISS": 4.18, "HSE06, relaxed": 4.28}, "of_which_the_images'_correction_in_r²SCAN_eV": 0.1, "to_add_for_a_free_energy_eV": {"against": "1 bar of N₂ and 0.2 bar of O₂", "100 °C": -0.05}}], "between_the_charges'_forms_in_r²SCAN_Å": {"+1 and 0": 0.6, "+1 and −1": 0.7, "0 and −1": 0.1}, "levels_from_the_conduction_edge_eV": {"(+1/−1)": {"r²SCAN": -0.07, "HSE06": -0.17, "DD-PBE0": -0.45, "HISS": -0.53, "HSE06, relaxed": -0.21}, "(+1/0)": {"r²SCAN": 0.22, "HSE06": 0.36, "DD-PBE0": 0.07, "HISS": -0.01, "HSE06, relaxed": 0.33}, "(0/−1)": {"r²SCAN": -0.37, "HSE06": -0.69, "DD-PBE0": -0.97, "HISS": -1.04, "HSE06, relaxed": -0.76}}, "those_levels_over_the_valence_edge_eV": {"(+1/−1)": {"r²SCAN": 0.82, "HSE06": 1.74, "DD-PBE0": 2.09, "HISS": 2.28, "HSE06, relaxed": 1.77}, "(+1/0)": {"r²SCAN": 1.12, "HSE06": 2.27, "DD-PBE0": 2.61, "HISS": 2.8, "HSE06, relaxed": 2.31}, "(0/−1)": {"r²SCAN": 0.52, "HSE06": 1.22, "DD-PBE0": 1.57, "HISS": 1.77, "HSE06, relaxed": 1.23}}, "correlation_energy_U,_the_second_electron's_level_less_the_first's_eV": {"r²SCAN": -0.6, "HSE06": -1.05, "DD-PBE0": -1.04, "HISS": -1.03, "HSE06, relaxed": -1.09}, "stablest_of_these_charges_at_the_conduction_edge,_before_any_hop": {"r²SCAN": "−1", "HSE06": "−1", "DD-PBE0": "−1", "HISS": "−1", "HSE06, relaxed": "−1"}, "those_methods_agree_on_it": true, "note_on_the_runs": "A run of rough relaxations has up to four, with the time of all and the steps of the longest.", "run_times": ["rough r²SCAN relaxations of a search, in our DFT code, 32 runs (174 atoms): 130 to 2,563 s each on 4 vCPUs (AMD EPYC, Intel Xeon).", "relaxations with a learned potential, and not DFT, 2 runs (174 atoms): 7 to 8 s each on one shared H100.", "r²SCAN relaxation and single point, in our DFT code, 5 runs (174 atoms): 211 to 806 s each on 8 vCPUs (AMD EPYC, AMD EPYC 9755).", "single points in HSE06, DD-PBE0, HISS, with the search for lower states, in our DFT code, 3 runs (174 atoms): 52 to 130 s each on one H100.", "HSE06 relaxation and single point, in our DFT code, 3 runs (174 atoms): 29 to 54 s each on one H100.", "r²SCAN force constants by finite differences, in our DFT code, 3 runs (174 atoms): 245 to 1,019 s each on 8 vCPUs (AMD EPYC, AMD EPYC 9755).", "the molecule N₂ in each method, with its modes, in our DFT code (2 atoms): 167 s on 8 vCPUs (AMD EPYC).", "the molecule O₂ in each method, in our DFT code (2 atoms): 76 s on one H200.", "rough r²SCAN relaxations of a search, in our DFT code (174 atoms): 39 s on 8 vCPUs (AMD EPYC).", "single points in HSE06, DD-PBE0, HISS, with the search for lower states, in our DFT code (174 atoms): 1,539 s on 16 vCPUs (Intel Xeon).", "HSE06 relaxation and single point, in our DFT code (174 atoms): 1,966 s on 16 vCPUs (Intel Xeon).", "single points in r²SCAN, HSE06, DD-PBE0, HISS, with the search for lower states, in our DFT code (174 atoms): 3,506 s on 32 vCPUs (AMD EPYC).", "single points in HSE06, with the search for lower states, in our DFT code (174 atoms): 49 s on one H100."]}